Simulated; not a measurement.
{"formula": "Sr4Zn3F14", "space_group": "P-62m", "property": "relaxed structure and formation energy", "method": {"name": "r²SCAN", "program": "dft", "known_error": "On oxides and halides in our tests, it missed measured formation enthalpies by 0.07 eV per atom and volumes by 1% on average. Its competing phases and elements may have used any of our builds. Put on one zero, their energies agreed within 0.13 meV per atom in nine of ten, but about one magnetic run in fifty ended in another state."}, "notes": ["A learned potential took the relaxation's first steps, and DFT finished it. No distortion of lower symmetry was looked for, except any that an order of spins or orbitals brings, so the crystal may be unstable against one.", "The hull is built from a list of measured and predicted phases of these elements, in the same method. Most of those were relaxed by a learned potential and then loosely by DFT, which in a few left the potential's cell as it was.", "A label such as Sr1 counts that element's sites, in the structure's order.", "The formation energy is relative to fcc Sr (ferromagnetic in r²SCAN, unlike the real metal; the moments lower that metal by about 8 meV per Sr atom), hcp Zn and F₂ molecules.", "Our list of phases has no other structure of this formula, so none was compared.", "The gap of a halide in r²SCAN is typically 25 to 35% too narrow, by our tests."], "structure": {"cell": {"a": 6.763, "c": 7.115}, "sites": [["Sr", "2c", "1/3", "2/3", 0], ["Sr", "2e", 0, 0, 0.2382], ["Zn", "3g", 0.4582, 0, 0.5], ["F", "2d", "1/3", "2/3", 0.5], ["F", "3f", 0.7333, 0, 0], ["F", "3g", 0.7586, 0, 0.5], ["F", "6i", 0.3903, 0, 0.2325]], "relaxed_in": "r²SCAN", "before_relaxation": {"source": "a measured one from the Crystallography Open Database", "space_group": "Cm", "cell": {"a": 6.743, "b": 11.683, "c": 7.191, "beta": 90.02}, "sites": [["Sr", "2a", 0, 0, 0], ["Sr", "2a", 0, 0, 0.4746], ["Sr", "4b", 0.0002, 0.3335, 0.2374], ["Zn", "2a", 0.5444, 0, 0.736], ["Zn", "4b", 0.2288, 0.2279, 0.7359], ["F", "2a", 0.2354, 0, 0.736], ["F", "2a", 0.2624, 0, 0.236], ["F", "2a", 0.6074, 0, 0.002], ["F", "2a", 0.6074, 0, 0.468], ["F", "4b", 0.1964, 0.198, 0], ["F", "4b", 0.1984, 0.196, 0.468], ["F", "4b", 0.3674, 0.3662, 0.235], ["F", "4b", 0.3834, 0.38, 0.735], ["F", "4b", 0.4964, 0.166, 0.722]]}}, "values": {"formation_energy_eV_per_atom": -3.527, "energy_above_hull_meV_per_atom": 6, "cohesive_energy_eV_per_atom": 4.67, "band_gap_eV": 5.65, "gap_is_direct": false, "least_direct_gap_eV": 5.68, "density_g_per_cm3": 4.79, "volume_Å3_per_atom": 13.42, "magnetic_order": "none", "dimensions_of_bonding": 3, "is_polar": false, "nearest_neighbours_Å": {"Zn–F": 1.96, "Sr–F": 2.48}, "neighbours": {"Sr1": "9 F (3 at 2.51 and 6 at 2.66 Å)", "Sr2": "9 F (6 at 2.48 and 3 at 2.64 Å) [SrF₉ tricapped trigonal prism]", "Zn": "7 F (5 at 1.96 to 2.03 and 2 at 2.69 Å)", "F1": "3 Zn at 1.97 Å", "F2": "4 Sr (2 at 2.48 and 2 at 2.51 Å)", "F3": "3 Zn (1 at 2.03 and 2 at 2.69 Å) and 2 Sr at 2.48 Å", "F4": "1 Zn at 1.96 Å and 3 Sr (1 at 2.64 and 2 at 2.66 Å)"}, "shortest_distances_of_other_pairs_Å": {"Sr–Sr": 3.39, "Zn–Zn": 3.42, "Sr–Zn": 3.62}, "lowest_mixture_of_other_formulas": [{"formula": "SrF2", "space_group": "Fm-3m", "share_of_atoms": 0.571, "formation_energy_eV_per_atom": -4.24, "structure_is_from": "the Materials Project"}, {"formula": "ZnF2", "space_group": "P4_2/mnm", "share_of_atoms": 0.429, "formation_energy_eV_per_atom": -2.591, "structure_is_from": "the Materials Project"}], "energy_above_that_mixture_meV_per_atom": 6}, "measured": ["Measured at 294 K, in space group Cm: a = 6.743 Å, b = 11.683 Å, c = 7.191 Å and β = 90.02° (European Journal of Solid State and Inorganic Chemistry 30, 595, 1993; COD 4030525). The relaxed volume is 0.5% smaller. The relaxed crystal is more symmetric than the measured one: its cell's shape differs by strains of up to 0.9%, and its atoms are displaced by up to 0.09 Å.", "Measured on Sr4Zn3F14 (Cm): volume 13.49 Å³/atom (294 K, diffraction)."], "notes_on_the_results": {"notes": ["The crystal's relaxation began in space group Cm with 21 atoms in the primitive cell, and ended within 0.03 Å of the higher symmetry of space group P-62m.", "Through its 9 F, Sr1 shares faces with 3 Sr, edges with 6 Sr, and corners with 6 Zn. Through its 9 F, Sr2 shares faces with 2 Sr and 3 Zn, edges with 6 Sr, and corners with 3 Zn. Through its 7 F, Zn shares faces with 2 Sr, edges with 4 Zn, and corners with 6 Sr and 2 Zn.", "The relaxed crystal is itself among the listed phases, one from the Materials Project, and the Materials Project or the COD lists a sample in its space group.", "No moments survive from a start with parallel spins.", "The band gap is indirect, from L to Γ. The least direct gap lies at Γ."]}, "run_times": {"relaxation_and_ground_state": ["r²SCAN single point (21 atoms, 36 k-points, spin-polarised): 31 s on 4 vCPUs (AMD EPYC).", "r²SCAN relaxation, 2 runs (21 atoms): 7 s (36 k-points, 6 steps) and 18 s (144 k-points, 2 steps) on 16 vCPUs.", "r²SCAN single point with band energies, 2 runs (21 atoms, 36 k-points): 14 s (bands at 45 k-points) and 15 s (bands at 76 k-points) on 16 vCPUs (AMD EPYC).", "Together these used 16 vCPU-minutes."]}}